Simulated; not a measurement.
{"formula": "MgCoP2O7", "space_group": "P-1", "property": "altermagnetism and spin splitting", "method": {"name": "r²SCAN+U (U = 2.3 eV on Co)", "program": "dft", "known_error": "Its classing of a given order agreed with a second analysis for all 137 antiferromagnets in our tests, so it is as sure as the calculated order and structure."}, "notes": ["These values belong to the calculated collinear order, which may well not be the real one, and another order would have others.", "The remaining notes are on the crystal's structure and ground state.", "In our tests on oxides, the gap in r²SCAN with a U missed measured ones by 0.5 eV on average, and was about as often too wide as too narrow.", "r²SCAN+U can choose the wrong magnetic order, or give one to a crystal that really has none."], "values": {"is_altermagnet": false, "largest_spin_moment_within_a_sphere_μB": 2.57}, "structure": {"cell": {"a": 6.18, "b": 6.538, "c": 6.917, "alpha": 79.02, "beta": 64.9, "gamma": 80.34}, "sites": [["Mg", "2i", 0.2006, 0.1565, 0.3742], ["Co", "2i", 0.4094, 0.3156, 0.6962], ["P", "2i", 0.1409, 0.6322, 0.1973], ["P", "2i", 0.2644, 0.8269, 0.7463], ["O", "2i", 0.0961, 0.9258, 0.6392], ["O", "2i", 0.0958, 0.7606, 0.9896], ["O", "2i", 0.1144, 0.3386, 0.6258], ["O", "2i", 0.222, 0.4084, 0.1547], ["O", "2i", 0.3129, 0.7479, 0.2274], ["O", "2i", 0.4119, 0.6328, 0.6476], ["O", "2i", 0.4392, 0.976, 0.7311]], "relaxed_in": "r²SCAN+U (U = 2.3 eV on Co)", "starting_structure": "a calculated one from the Materials Project"}, "ground_state": {"method": "r²SCAN+U", "program": "dft", "energy_above_hull_meV_per_atom": 34, "magnetic_order": "antiferromagnetic"}, "notes_on_the_results": {"notes": ["In the calculated order, spins are parallel out to 3.20 Å, and opposed in all of the Co–Co pairs at 5.08 Å and in all at 5.55 Å. The real crystal's pattern can be another.", "It isn't an altermagnet, since a translation takes one spin's atoms to the other's, which makes the two spins' bands the same at every k-point. None of the orders that were searched is one.", "The remaining notes are on the crystal's structure and ground state.", "Another structure of this formula, one from the Materials Project in space group P-1 too but with its atoms arranged differently, lies 34 meV per atom below the crystal."]}}